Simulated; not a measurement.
{"formula": "FeF2", "space_group": "P2_1/c", "property": "the elastic constants, and the bulk, shear and Young's moduli", "method": {"name": "small strains, starting from the crystal as relaxed in AM05", "program": "VASP 6.6.1", "run_in": "AM05", "as_run": ["VASP strained the relaxed crystal, in AM05."], "in_general": "The cell is strained slightly along each independent direction, its atoms are relaxed, and the elastic constants are read from the stresses, in the ground state's own method and magnetic order. The moduli are Hill's means for a dense polycrystal at 0 K. They say how a perfect crystal gives at first, and nothing of when it yields or breaks. Our DFT code, VASP or ABINIT gives the forces and stresses, and our own scripts fit the constants to them. Outside our DFT code they also relax the atoms, and they correct VASP's stress for its cutoff."}, "notes": ["VASP strained the relaxed crystal, in AM05."], "structure": {"cell": {"a": 5.566, "b": 4.999, "c": 5.77, "beta": 119.83}, "sites": [["Fe", "4e", 0.2258, 0.012, 0.0171], ["F", "4e", 0.1137, 0.7285, 0.7313], ["F", "4e", 0.3943, 0.2021, 0.8028]], "relaxed_in": "AM05", "starting_structure": "a measured one from the Crystallography Open Database"}, "values": {"bulk_modulus_in_GPa": 109, "shear_modulus_in_GPa": 42, "Young's_modulus_in_GPa": 112}, "notes_on_the_results": {"notes": ["Elastic constants in GPa (atoms relaxed under strains of about 1%, x along a and y in the plane of a and b): C₁₁ = 166, C₁₂ = 69.5, C₁₃ = 71.8, C₂₂ = 152, C₂₃ = 116, C₃₃ = 156, C₄₄ = 98.8, C₅₅ = 35.0, C₆₆ = 34.7, C₁₅ = −2.7, C₂₅ = −3.9, C₃₅ = −1.3, C₄₆ = −3.9.", "A polycrystal, by Hill's mean: bulk modulus 109 GPa, shear modulus 42.0 GPa, Young's modulus 112 GPa, Poisson's ratio 0.33."]}, "run_times": {"this_calculation": ["The learned potential PET-OMat, finite-difference Hessian to precondition DFT's relaxation, 9 runs (24 atoms): 10 to 11 s each on 4 vCPUs (Intel Xeon), summing to 92 s.", "VASP, AM05 relaxation in a fixed cell for the elastic constants, 9 runs (24 atoms, 400 k-points, spin-polarised): from 64 min (3 steps) to 5.4 h (9 steps) on 32 vCPUs, summing to 23 h.", "Together these used 733 vCPU-hours."]}}